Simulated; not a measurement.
{"formula": "InSe", "space_group": "R3m", "property": "relaxed structure and ground state", "method": {"name": "LDA", "program": "dft", "in_general": "The crystal is relaxed with density functional theory in a plane-wave PAW code, using LDA, the local density approximation, with spin. DFT starts from a learned potential's guess (PET-MAD or PET-OMat) where that lies near the starting structure, and from the starting structure too where the guess goes far. A few collinear magnetic orders are tried wherever a moment survives, and the relaxation keeps the starting symmetry unless such an order lowers it. All this is at 0 K, for perfectly ordered crystals, without zero-point energy, spin–orbit coupling, a Hubbard U or long-range dispersion forces.", "caveats": ["Its PAW files were made for PBE, and in tests two programs' LDA formation energies typically differed by 0.01 eV per atom, and by 0.02 in oxides."]}, "structure": {"cell": {"a": 3.973, "c": 24.388}, "sites": [["In", "3a", 0, 0, 0], ["In", "3a", 0, 0, 0.1124], ["Se", "3a", 0, 0, 0.2814], ["Se", "3a", 0, 0, 0.4978]], "relaxed_in": "LDA", "starting_structure": "a calculated one from the Materials Project", "before_relaxation": {"space_group": "R3m", "cell": {"a": 4.047, "c": 25.826}, "sites": [["In", "3a", 0, 0, 0], ["In", "3a", 0, 0, 0.1085], ["Se", "3a", 0, 0, 0.2845], ["Se", "3a", 0, 0, 0.4906]]}}, "values": {"volume_Å3_per_atom": 27.78, "density_g_per_cm3": 5.79, "formation_energy_eV_per_atom": -0.476, "band_gap_eV": 0.2, "least_direct_gap_eV": 0.2, "magnetic_order": "none"}, "notes_on_the_results": {"notes": ["Relaxed InSe: space group R3m, 4 atoms in the primitive cell, 27.78 Å³ per atom, 5.79 g/cm³", "Neighbours: In1 has 3 Se at 2.62 Å and 1 In at 2.74 Å [InSe₃, with angles of 99°]. In2 has 3 Se at 2.62 Å and 1 In at 2.74 Å [InSe₃, with angles of 99°]. Se1 has 3 In at 2.62 Å. Se2 has 3 In at 2.62 Å.", "The strongest bonds, judged by their lengths, form layers, and the shortest contact between those is Se–Se at 3.66 Å.", "Formation energy: −0.476 eV per atom, from tetragonal In (space group I4/mmm) and trigonal Se (space group P3_121).", "Magnetism: no moments survive from a start with parallel spins.", "Band gap (LDA): 0.20 eV, direct, at the zone-boundary point k = (0, 0, 1.5). Here k is in the reciprocal axes of the conventional cell."]}, "run_times": {"this_calculation": ["LDA single point (4 atoms, 100 k-points, spin-polarised): 4 s on 4 vCPUs (AMD EPYC).", "LDA relaxation, 2 runs (4 atoms): 5 s (100 k-points, 7 steps) and 8 s (432 k-points, 5 steps) on 4 vCPUs (AMD EPYC).", "LDA single point with band energies, 5 runs (4 atoms, 242 k-points): from 3 s (bands at 19 k-points) to 10 s (bands at 152 k-points) on 4 vCPUs (AMD EPYC), summing to 25 s.", "Together these used 2.8 vCPU-minutes."]}}